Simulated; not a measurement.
{"formula": "La2RuIrP2O2", "space_group": "P-4m2", "property": "optical response and colour of a metal", "method": {"name": "r²SCAN", "program": "dft", "known_error": "In our tests on 21 metals, its reflectance near 633 nm missed the measured one by 4 percentage points in the median, but by 19 to 28 in copper, TiN and AuAl₂, and in an earlier test by 38 in VN."}, "notes": ["The spectrum is that of independent particles, without local fields or spin–orbit coupling. The free electrons' damping isn't calculated, but taken as 0.1 eV. The transitions between bands are smeared by 0.1 eV, and their lifetimes, which would smooth peaks and dips, are left out.", "A reflectance is a flat surface's at normal incidence, and the colour is that of its mirror reflection in daylight. They and ε are means over polarisations. The film is free-standing and has that mean ε, and the sunlight is AM1.5G. The sphere is far smaller than the wavelength, and a value for a range is a mean over photon energy.", "r²SCAN misplaces the f levels of La, so the transitions from or to them are unreliable.", "The lowest plasmon is taken as the first energy at which ε₁ rises through zero with an ε₂ under 2, or under 5 if that zero is sharp. The strongest peak of energy loss can lie far higher."], "structure": {"cell": {"a": 4.027, "c": 8.574}, "sites": [["La", "2g", 0, 0.5, 0.3552], ["Ru", "1a", 0, 0, 0], ["Ir", "1b", 0.5, 0.5, 0], ["P", "2g", 0, 0.5, 0.8605], ["O", "1c", 0.5, 0.5, 0.5], ["O", "1d", 0, 0, 0.5]], "relaxed_in": "r²SCAN", "starting_structure": "a calculated one from the Open Quantum Materials Database"}, "values": {"unscreened_plasma_energy_of_free_electrons_eV": 2.79, "least_unscreened_plasma_energy_over_polarisations_eV": 0.28, "polarisation_of_plasmon_and_onset": "across c", "lowest_plasmon_eV": 0.85, "interband_onset_eV": null, "width_of_clear_window_above_plasmon_eV": 0.16, "reflectance_percent": {"450 nm": 33, "550 nm": 39, "633 nm": 39, "650 nm": 39}, "permittivity_at_633_nm": {"ε1": 12, "ε2": 11}, "interband_ε2": {"0.5 eV": 0.02, "0.75 eV": 0.0, "1 eV": 0.56, "1.25 eV": 3.2, "1.5 eV": 6.6, "2 eV": 11, "3 eV": 8.6, "5 eV": 5.5}, "colour_CIELAB": {"L*": 69, "a*": -2, "b*": 6, "C*": 6}, "sunlight_absorbed_by_an_opaque_piece_percent": 63, "daylight_through_a_10_nm_film_percent": 34, "width_of_hyperbolic_range_eV": 0.5, "absorption_of_a_small_sphere_in_water_um2_per_um3": {"400 to 700 nm": 12, "700 to 1350 nm": 2.7}, "mean_interband_ε2_from_800_to_2500_nm": 2.1}, "ground_state": {"method": "r²SCAN", "program": "dft", "energy_above_hull_meV_per_atom": 0, "magnetic_order": "none"}, "notes_on_the_results": {"notes": ["The free electrons' plasma energy is 2.79 eV (3.4 across c and 0.3 along c). The plasmon is given for light polarised across c, where the crystal conducts best. With the transitions between bands, the lowest plasmon lies at 0.85 eV, where that polarisation's ε₁ rises through zero and ε₂, with the free electrons' part, is 1.9. By axis, the lowest plasmons are: 0.85 eV across c and none under 8 eV along c.", "Up to 8 eV, the mean ε₂ of the transitions between bands has local peaks of 13 at 2.2 eV and 7.0 at 7.4 eV. For light polarised across c, the ε₂ of the transitions between bands is already over 1 at 0.3 eV, the lowest energy that is looked at, so no onset is given. But it falls under 1 higher up. Counting only energies below 5 eV, it stays there longest from 0.38 eV, and that stretch ends at 1.01 eV. It stays under 1 from the plasmon up to 1.01 eV, which is a clear window of 0.16 eV.", "At 633 nm, depending on the polarisation, it reflects 41% across c and 36% along c, a contrast of 4 points by the unrounded values.", "Between 0.5 and 5 eV, a small sphere of it in water absorbs with its most prominent peak at 0.79 eV, where its cross-section for each volume is 23 μm² per μm³ and ε is −3.1 + 2.3i for the polarisation that absorbs most. By 5 eV that cross-section has risen further, to 34. The sphere's plasmon needs ε₁ near −3.5 and a small ε₂.", "From 0.3 eV, the lowest energy that is looked at, to 0.80 eV the crystal is hyperbolic: ε₁ is negative for one polarisation and positive for another, and in both larger in size than ε₂. The loss matters least at 0.51 eV, where ε is −30 + 8.5i across c and 9.1 + 0.06i along c. Its upper end is set by the negative ε₁, and just beyond it ε is −2.0 + 2.2i across c."]}, "run_times": {"this_property": ["r²SCAN single point with independent-particle optics (8 atoms, 432 k-points, 116 bands, k·p interpolation between the k-points): 75 s on 4 vCPUs (AMD EPYC)."]}}